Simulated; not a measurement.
{"material": "amorphous SiO₂/largely crystalline HfO₂ with an oxide layer of 75% Nb and 25% Th", "family": "dipole layers between amorphous silica and largely crystalline hafnia", "design": {"dopant": "Nb", "codopant": "Th", "share": 25}, "added_cations_1e14_per_cm2": {"Nb": 5.44, "Th": 1.81}, "method": "Learned potentials made this structure. NEP89 quenched the two films, and PET-MAD relaxed them, and then, with every mass set to 25 u, melted the middle of the stack at 5000 K, held it at 3200 K for 4.5 ps, cooled it to 1400 K in 9 ps and then to 100 K, and relaxed it. r²SCAN at 500 eV (PAW, Γ point, dipole correction) then relaxed it for up to 12 steps, towards 0.12 eV/Å. Atoms tagged 0 stayed where the potentials put them, and those tagged 2 moved as one body. The undoped stacks' and crystalline oxides' values were calculated beforehand in the DFT code, with the same PAW files. A threshold shift is the vacuum step of a blank, which is the same stack with a layer of HfO₂, less this stack's.", "check_against_measurements": "This method missed its check: for six elements, differences between mean shifts were 0.32 V off, where 0.25 was allowed and predicting no change gives 0.44. That supports a large change's direction, and not its size. The other quantities are unchecked. No measured shift was compared for Nb. No measured shift was compared for Th.", "limits": "There is no silicon channel, gate metal or fixed charge, and the layer was put at the interface by hand. The potentials have no explicit long-range electrostatics. PET-MAD's energies favour large dipoles more than r²SCAN's do, so it probably exaggerates differences between layers. The slab's free faces can set its gap. The melt's height is fixed by an assumed volume for each oxide, which the added thickness mostly repeats.", "note": "This is one small glass. Its step scatters from glass to glass by 0.6 to 1.2 V, depending on the layer, so only the mean of many is a prediction. A state's shares are as the DFT code divides it among the atoms, and another division would give other shares.", "zero_of_the_shifts": "The blank only adds HfO₂ to HfO₂, which should shift nothing, yet its vacuum step lies 0.26 ± 0.05 V from that of the stack with no layer, for an unknown cause. So the zero of these shifts is unsure by about that much, and those from the blank were mostly more negative than the measured ones. This layer's mean shift is negative from the blank and positive from the stack with no layer, so the calculation doesn't show which way it moves a threshold.", "threshold_shift_of_all_cells_V": {"mean": -0.131, "standard_error": 0.058, "cells": 126, "mean_from_the_stack_with_no_layer": 0.15}, "r2SCAN": {"vacuum_step_hafnia_less_silica_eV": -1.285, "slab_gap_eV": 3.105, "highest_filled_state_shares": {"O": 0.95, "Si": 0.0, "Hf": 0.05, "Th": 0.0, "Nb": 0.0}, "lowest_empty_state_shares": {"O": 0.3, "Si": 0.01, "Hf": 0.02, "Th": 0.01, "Nb": 0.66}, "threshold_shift_V": -0.342, "largest_force_left_eV_per_angstrom": 0.058, "dopants": {"Nb": {"effective_coordination_number": 4.82, "oxygen_bond_angstrom": 1.931, "share_of_its_oxygens_on_Si": 0.18, "share_of_its_oxygens_on_Hf": 0.68}, "Th": {"effective_coordination_number": 5.85, "oxygen_bond_angstrom": 2.328, "share_of_its_oxygens_on_Si": 0.23, "share_of_its_oxygens_on_Hf": 0.54}}, "Si_O_Si_bridges": 44, "oxygens_on_one_Si": 8, "O_O_bonds": 0}, "structure_from_the_learned_potentials": {"cell_angstrom": [10.5, 10.5, 30.0], "elements": "O O O Si O Si Si Si O O O O O O Si O Si Si O O O O O O Si O Si O O Si Si Si O Si O O O Si Si O O O O O O O O Si O O O Si O Si O O O O O O Si O Si O Si O Si O Si O Si O O O O O O O Hf O O O O O O Hf Hf Hf O Hf O Hf O O Hf O O O O O O O O O O Hf O O Hf O O O O Hf O Hf Hf O O O O Hf O Hf O O Hf O O O Hf Hf O O Hf Hf Hf Hf O Hf Hf O O Hf Th O O O O Nb Th O O O Nb O O O O Nb O O Nb O Nb O O O O O Nb", "tags": "101000111111111001111000110001010101111100111011101011100000001001110000112112112122122211111222121211211222112211112222212112211111212222212221111111111111111111111111111", "positions_angstrom": [[7.74, 7.051, 11.086], [4.009, 0.845, 5.91], [7.46, 1.106, 13.391], [4.506, 9.771, 6.025], [3.148, 3.468, 6.378], [2.521, 4.906, 6.974], [2.813, 4.889, 9.887], [9.098, 2.964, 9.393], [8.365, 9.469, 12.465], [0.029, 2.658, 10.082], [2.608, 0.944, 13.25], [8.972, 3.64, 14.018], [2.035, 7.042, 12.493], [1.071, 7.874, 10.042], [8.719, 0.132, 13.515], [4.399, 2.02, 8.27], [7.486, 9.611, 6.216], [4.787, 1.204, 9.708], [10.003, 1.146, 13.359], [3.555, 0.635, 10.691], [10.124, 7.694, 12.196], [7.993, 0.663, 6.075], [10.472, 0.589, 6.46], [8.596, 8.468, 5.802], [8.758, 8.237, 11.502], [6.166, 5.13, 10.503], [9.773, 7.464, 6.358], [3.448, 8.718, 5.314], [9.188, 4.302, 8.488], [3.016, 10.416, 12.036], [3.411, 1.947, 6.973], [1.089, 3.547, 10.886], [0.634, 7.739, 5.469], [10.325, 2.714, 13.663], [2.069, 1.305, 7.631], [4.078, 9.46, 12.844], [4.378, 6.798, 13.506], [1.118, 8.028, 11.656], [3.285, 6.042, 12.543], [7.992, 3.188, 10.532], [2.666, 6.396, 6.266], [0.243, 10.16, 8.855], [9.081, 8.876, 10.073], [5.544, 2.416, 10.472], [0.558, 3.012, 15.093], [9.349, 5.873, 6.285], [5.704, 10.315, 9.607], [5.121, 8.207, 13.055], [1.652, 9.553, 11.841], [8.902, 1.745, 8.354], [1.196, 5.1, 10.296], [9.834, 4.478, 6.999], [5.46, 7.782, 11.513], [6.499, 3.586, 11.078], [2.668, 3.304, 10.413], [1.863, 9.152, 7.154], [10.144, 7.732, 7.935], [6.03, 9.548, 5.444], [9.42, 3.087, 6.194], [0.948, 4.583, 7.148], [9.185, 1.55, 6.753], [3.348, 5.159, 8.331], [6.224, 6.769, 10.488], [7.209, 9.273, 7.779], [2.166, 7.961, 6.04], [6.392, 3.51, 12.684], [10.406, 8.64, 9.21], [0.669, 3.367, 12.443], [1.078, 0.036, 7.515], [4.611, 9.432, 7.623], [5.838, 8.989, 8.577], [5.655, 7.423, 8.966], [3.094, 8.32, 19.94], [0.019, 7.993, 17.207], [1.626, 4.336, 24.634], [1.443, 10.011, 15.588], [7.536, 7.768, 19.185], [4.065, 0.827, 24.684], [9.472, 0.821, 19.359], [2.8, 5.984, 18.859], [1.662, 2.59, 22.677], [8.11, 5.845, 15.95], [1.625, 0.836, 24.63], [6.878, 7.831, 24.634], [0.45, 4.405, 20.949], [5.503, 4.33, 23.16], [0.255, 4.333, 23.158], [8.171, 6.08, 24.258], [0.345, 6.09, 15.369], [6.405, 5.492, 17.065], [8.804, 9.579, 20.397], [1.487, 6.488, 17.201], [2.722, 1.962, 16.205], [4.068, 4.329, 24.684], [5.503, 0.829, 23.161], [9.316, 0.832, 24.686], [3.045, 4.343, 20.83], [1.664, 9.581, 22.676], [5.365, 9.277, 18.623], [9.319, 4.331, 24.684], [0.31, 0.911, 21.029], [8.578, 2.813, 20.22], [9.634, 2.584, 22.868], [0.268, 2.601, 19.093], [7.428, 0.846, 19.257], [8.169, 9.579, 24.26], [9.639, 9.584, 22.87], [4.386, 2.579, 22.871], [6.617, 2.381, 20.453], [2.816, 0.879, 20.388], [6.913, 6.082, 22.675], [9.637, 6.082, 22.865], [0.547, 7.802, 20.935], [6.878, 6.197, 20.467], [5.196, 2.748, 19.081], [1.785, 2.557, 20.527], [8.168, 2.581, 24.261], [4.388, 9.578, 22.868], [6.914, 9.576, 22.677], [6.878, 4.333, 24.631], [1.627, 7.83, 24.628], [1.11, 2.834, 17.207], [1.664, 6.078, 22.672], [9.54, 7.986, 19.295], [8.629, 9.624, 17.643], [4.388, 6.079, 22.868], [0.252, 0.835, 23.161], [0.443, 9.741, 19.005], [5.742, 0.707, 21.105], [5.825, 4.368, 20.933], [1.644, 6.014, 20.54], [1.766, 9.745, 20.548], [9.319, 7.829, 24.681], [5.258, 6.12, 19.092], [0.255, 7.83, 23.156], [5.506, 7.828, 23.161], [2.919, 6.078, 24.256], [2.918, 2.581, 24.259], [4.068, 7.828, 24.685], [9.408, 4.412, 19.358], [2.919, 9.578, 24.258], [6.911, 2.58, 22.678], [6.875, 0.83, 24.631], [6.762, 9.562, 20.304], [3.723, 3.968, 15.236], [4.681, 2.045, 14.419], [2.993, 4.682, 13.323], [5.83, 7.854, 21.074], [7.496, 4.86, 18.643], [6.503, 2.435, 14.42], [6.53, 9.489, 16.244], [0.312, 6.107, 18.862], [3.667, 5.765, 10.962], [6.197, 8.626, 14.165], [2.986, 0.474, 15.074], [6.812, 1.244, 15.871], [3.003, 7.802, 17.107], [8.881, 6.094, 20.406], [9.848, 4.09, 17.251], [10.179, 9.789, 16.548], [10.342, 1.07, 17.221], [8.971, 9.882, 15.001], [4.25, 7.753, 18.508], [6.169, 4.088, 15.438], [4.205, 4.278, 19.244], [5.725, 7.346, 16.846], [4.36, 10.041, 15.776], [1.994, 4.624, 16.599], [2.609, 3.17, 18.679], [4.558, 4.608, 17.276], [9.559, 4.838, 15.5]]}, "structure_after_r2SCAN": {"cell_angstrom": [10.5, 10.5, 30.0], "elements": "O O O Si O Si Si Si O O O O O O Si O Si Si O O O O O O Si O Si O O Si Si Si O Si O O O Si Si O O O O O O O O Si O O O Si O Si O O O O O O Si O Si O Si O Si O Si O Si O O O O O O O Hf O O O O O O Hf Hf Hf O Hf O Hf O O Hf O O O O O O O O O O Hf O O Hf O O O O Hf O Hf Hf O O O O Hf O Hf O O Hf O O O Hf Hf O O Hf Hf Hf Hf O Hf Hf O O Hf Th O O O O Nb Th O O O Nb O O O O Nb O O Nb O Nb O O O O O Nb", "tags": "101000111111111001111000110001010101111100111011101011100000001001110000112112112122122211111222121211211222112211112222212112211111212222212221111111111111111111111111111", "positions_angstrom": [[7.69, 7.059, 11.105], [4.009, 0.845, 5.91], [7.189, 1.206, 13.226], [4.506, 9.771, 6.025], [3.148, 3.468, 6.378], [2.521, 4.906, 6.974], [2.781, 4.968, 9.864], [9.094, 2.966, 9.386], [8.184, 9.615, 12.27], [0.054, 2.664, 10.016], [2.537, 1.089, 13.073], [8.713, 3.824, 13.748], [1.944, 7.2, 12.508], [0.989, 7.892, 10.069], [8.496, 0.297, 13.305], [4.399, 2.02, 8.27], [7.486, 9.611, 6.216], [4.797, 1.202, 9.674], [9.747, 1.342, 13.091], [3.512, 0.665, 10.58], [10.013, 7.87, 12.221], [7.993, 0.663, 6.075], [10.472, 0.589, 6.46], [8.596, 8.468, 5.802], [8.653, 8.315, 11.449], [6.112, 5.153, 10.414], [9.773, 7.464, 6.358], [3.448, 8.718, 5.314], [9.188, 4.302, 8.488], [2.934, 10.492, 11.924], [3.411, 1.947, 6.973], [1.054, 3.634, 10.808], [0.634, 7.739, 5.469], [10.07, 2.894, 13.451], [2.069, 1.305, 7.631], [3.963, 9.514, 12.732], [4.286, 6.89, 13.455], [1.009, 8.156, 11.661], [3.182, 6.191, 12.456], [7.992, 3.226, 10.531], [2.666, 6.396, 6.266], [0.243, 10.16, 8.855], [8.991, 8.859, 9.986], [5.567, 2.407, 10.424], [0.26, 3.18, 14.886], [9.349, 5.873, 6.285], [5.708, 10.309, 9.606], [5.04, 8.299, 12.986], [1.535, 9.686, 11.761], [8.902, 1.745, 8.354], [1.15, 5.161, 10.165], [9.834, 4.478, 6.999], [5.42, 7.822, 11.474], [6.466, 3.627, 10.998], [2.663, 3.406, 10.45], [1.863, 9.152, 7.154], [10.144, 7.732, 7.935], [6.03, 9.548, 5.444], [9.42, 3.087, 6.194], [0.948, 4.583, 7.148], [9.185, 1.55, 6.753], [3.348, 5.159, 8.331], [6.186, 6.787, 10.468], [7.209, 9.273, 7.779], [2.166, 7.961, 6.04], [6.242, 3.652, 12.586], [10.361, 8.652, 9.197], [0.513, 3.563, 12.326], [1.078, 0.036, 7.515], [4.611, 9.432, 7.623], [5.838, 8.989, 8.577], [5.655, 7.423, 8.966], [2.798, 8.609, 19.589], [-0.239, 8.213, 16.901], [1.336, 4.641, 24.28], [1.27, 10.251, 15.379], [7.249, 8.06, 18.83], [3.775, 1.132, 24.33], [9.177, 1.094, 18.984], [2.54, 6.271, 18.532], [1.371, 2.895, 22.324], [7.856, 6.168, 15.639], [1.335, 1.141, 24.277], [6.587, 8.136, 24.281], [0.159, 4.7, 20.617], [5.212, 4.635, 22.807], [-0.036, 4.638, 22.805], [7.88, 6.384, 23.905], [0.081, 6.295, 15.033], [6.177, 5.779, 16.772], [8.536, 9.861, 20.06], [1.23, 6.714, 16.86], [2.48, 2.182, 15.995], [3.777, 4.634, 24.331], [5.212, 1.134, 22.808], [9.025, 1.137, 24.333], [2.766, 4.654, 20.53], [1.373, 9.886, 22.323], [5.08, 9.562, 18.317], [9.028, 4.636, 24.33], [0.026, 1.191, 20.67], [8.283, 3.08, 19.842], [9.344, 2.889, 22.515], [-0.01, 2.896, 18.774], [7.127, 1.1, 18.899], [7.879, 9.884, 23.906], [9.349, 9.889, 22.517], [4.096, 2.884, 22.517], [6.329, 2.668, 20.07], [2.533, 1.172, 20.042], [6.622, 6.387, 22.321], [9.347, 6.387, 22.511], [0.26, 8.102, 20.583], [6.608, 6.496, 20.142], [4.948, 3.073, 18.68], [1.503, 2.841, 20.192], [7.878, 2.886, 23.908], [4.097, 9.883, 22.515], [6.623, 9.881, 22.324], [6.587, 4.638, 24.277], [1.337, 8.135, 24.274], [0.842, 3.101, 16.908], [1.373, 6.383, 22.318], [9.26, 8.275, 18.946], [8.46, 9.883, 17.417], [4.097, 6.384, 22.514], [-0.039, 1.14, 22.807], [0.216, 10.022, 18.618], [5.454, 1.014, 20.75], [5.519, 4.655, 20.592], [1.36, 6.316, 20.197], [1.491, 10.035, 20.197], [9.029, 8.134, 24.327], [4.972, 6.417, 18.826], [-0.036, 8.135, 22.802], [5.215, 8.133, 22.808], [2.628, 6.383, 23.903], [2.627, 2.886, 23.906], [3.777, 8.133, 24.331], [9.144, 4.698, 19.03], [2.628, 9.883, 23.905], [6.621, 2.884, 22.324], [6.584, 1.135, 24.277], [6.486, 9.86, 19.994], [3.561, 4.146, 15.053], [4.536, 2.174, 14.34], [2.834, 4.797, 13.129], [5.548, 8.152, 20.734], [7.22, 5.158, 18.349], [6.359, 2.596, 14.297], [6.391, 9.728, 16.129], [0.058, 6.348, 18.529], [3.585, 5.952, 10.879], [6.111, 8.774, 14.063], [2.867, 0.697, 14.91], [6.781, 1.49, 15.751], [2.738, 8.032, 16.745], [8.607, 6.393, 20.063], [9.562, 4.379, 16.94], [10.05, 10.042, 16.292], [10.069, 1.346, 16.93], [8.818, 10.08, 14.779], [3.978, 8.018, 18.16], [6.003, 4.275, 15.275], [3.936, 4.592, 18.963], [5.443, 7.62, 16.606], [4.219, 10.276, 15.636], [1.749, 4.86, 16.272], [2.353, 3.475, 18.383], [4.296, 4.986, 16.99], [9.263, 5.094, 15.185]]}, "run_times": ["melt and quench of 2 cells with the learned potential PET-MAD, 64 runs (171 atoms): 2,318 to 5,538 s each on 4 vCPUs (AMD EPYC, Intel Xeon).", "r²SCAN relaxation, 128 runs (171 atoms): 137 to 704 s each on 16 vCPUs (AMD EPYC, Intel Xeon).", "HSE06 single point, 4 runs (171 atoms): 494 to 1,164 s each on 16 vCPUs (AMD EPYC, Intel Xeon)."]}